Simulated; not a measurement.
{"formula": "SnGeO3", "space_group": "C2/c", "property": "effective masses", "method": {"name": "r²SCAN without spin–orbit coupling or phonons, as the bare bands' conductivity masses, averaged over each edge's carriers at 300 K", "program": "The DFT code and BoltzTraP2 26.3.1", "known_error": "In our tests against HSE06 with spin–orbit coupling, r²SCAN's mean masses were 8% off for the electrons of 12 semiconductors and 13% off for the holes of nine, which were mostly too light."}, "notes": ["A carrier's mass is the harmonic mean over directions.", "The distance to the next band is the least at one k-point, among the states within 0.1 eV of the edge.", "Coordinates of k are in the reciprocal axes of the conventional cell.", "The remaining notes are on the crystal's structure and ground state.", "The gap in r²SCAN is typically 20 to 30% too narrow, by our tests."], "caution": "The crystal's structure or ground state is in some doubt; see the notes after the results.", "structure": {"cell": {"a": 10.911, "b": 9.821, "c": 5.621, "beta": 103.81}, "sites": [["Sn", "4e", 0, 0.1386, 0.25], ["Sn", "4e", 0, 0.6454, 0.25], ["Ge", "8f", 0.2472, 0.3934, 0.259], ["O", "8f", 0.114, 0.2, 0.6435], ["O", "8f", 0.1155, 0.2924, 0.1412], ["O", "8f", 0.2436, 0.4825, 0.5308]], "relaxed_in": "r²SCAN", "starting_structure": "a calculated one from the Open Quantum Materials Database"}, "values": {"electron_mass_mₑ": 0.4, "electron_masses_by_direction_mₑ": {"at 6° from the normal to the bc plane": 0.33, "at 6° from c": 0.38, "along b": 0.57}, "electron_density_of_states_mass_mₑ": 0.4, "effective_density_of_conduction_states_at_300_K_per_cm3": 6.4e+18, "conduction_bottom_at": "zone-boundary point k = (1, 0, 0)", "distance_to_the_next_conduction_band_eV": 1.17, "hole_mass_mₑ": 1.1, "hole_masses_by_direction_mₑ": {"at 15° from c": 0.76, "along b": 1.3, "at 15° from the normal to the bc plane": 1.4}, "hole_density_of_states_mass_mₑ": 1.0, "effective_density_of_valence_states_at_300_K_per_cm3": 2.6e+19, "valence_top_at": "Γ", "distance_to_the_next_valence_band_eV": 0.25}, "ground_state": {"method": "r²SCAN", "program": "dft", "energy_above_hull_meV_per_atom": 104, "magnetic_order": "none"}, "notes_on_the_results": {"notes": ["The remaining notes are on the crystal's structure and ground state.", "Another structure of this formula, one from OQMD in space group R-3, lies 102 meV per atom below the crystal."]}, "run_times": {"this_property": ["r²SCAN single point with band energies, 6 runs (20 atoms, 30 k-points): from 10 s (bands at 55 k-points) to 20 s (bands at 320 k-points) on 16 vCPUs, summing to 93 s.", "BoltzTraP2, band interpolation and Boltzmann transport (20 atoms, 3 bands, 560 irreducible k-points): 24 s on 4 vCPUs (Intel Xeon).", "Together these used 26 vCPU-minutes."]}}